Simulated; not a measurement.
{"formula": "LaMg3Ag2", "space_group": "P6/mmm", "property": "electric field gradients and quadrupole couplings", "method": {"name": "r²SCAN", "program": "dft", "known_error": "In our tests on 74 crystals, 83 quadrupole couplings of various elements lay typically 10% from the measured ones, and within 25% four times in five, though small ones can be far off."}, "notes": ["The gradients are for atoms at rest. Vzz is the tensor's principal value of largest size. A coupling is the size of eQVzz/h, for the isotope's tabulated quadrupole moment Q (Stone, IAEA, INDC(NDS)-0833, 2021). A site's number counts its element's sites in the structure's order."], "caution": "Some of these results are doubtful; see the notes after them.", "structure": {"cell": {"a": 10.231, "c": 4.62}, "sites": [["La", "1a", 0, 0, 0], ["La", "2d", "1/3", "2/3", 0.5], ["Mg", "3f", 0.5, 0, 0], ["Mg", "6k", 0.2997, 0, 0.5], ["Ag", "6l", 0.1876, 0.3752, 0]], "relaxed_in": "r²SCAN", "starting_structure": "a calculated one from the Alexandria database"}, "values": {"sites": {"La1": {"Vzz_1e21_V_per_m2": 5.26, "asymmetry": 0.0, "Vzz_axis": "along c", "isotope": "139La", "quadrupole_coupling_size_MHz": 26.2, "highest_NQR_line_MHz": 5.62}, "La2": {"Vzz_1e21_V_per_m2": -4.12, "asymmetry": 0.0, "Vzz_axis": "along c", "isotope": "139La", "quadrupole_coupling_size_MHz": 20.5, "highest_NQR_line_MHz": 4.4}, "Mg1": {"Vzz_1e21_V_per_m2": 0.72, "asymmetry": 0.05, "isotope": "25Mg", "quadrupole_coupling_size_MHz": 3.44, "highest_NQR_line_MHz": 1.03}, "Mg2": {"Vzz_1e21_V_per_m2": 1.21, "asymmetry": 0.01, "isotope": "25Mg", "quadrupole_coupling_size_MHz": 5.82, "highest_NQR_line_MHz": 1.75}, "Ag": {"Vzz_1e21_V_per_m2": 4.84, "asymmetry": 0.72}}}, "ground_state": {"method": "r²SCAN", "program": "dft", "energy_above_hull_meV_per_atom": 0, "magnetic_order": "none"}, "notes_on_the_results": {"notes": ["At Mg1, Mg2 and Ag, a coarser mesh of k-points may change the gradient by up to a quarter, or by 0.04 × 10²¹ V/m² where it is small."]}, "run_times": {"this_property": ["r²SCAN single point with electric field gradients, 2 runs (18 atoms): 10 s (275 k-points) and 20 s (686 k-points) on 16 vCPUs (Intel Xeon)."]}}